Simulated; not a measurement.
{"formula": "GeO2", "space_group": "I4/m", "property": "relaxed structure and formation energy", "method": {"name": "r²SCAN", "program": "dft", "known_error": "On oxides and halides in our tests, it missed measured formation enthalpies by 0.07 eV per atom and volumes by 1% on average. Its competing phases and elements may have used any of our builds. Put on one zero, their energies agreed within 0.13 meV per atom in nine of ten, but about one magnetic run in fifty ended in another state."}, "notes": ["A learned potential took the relaxation's first steps, and DFT finished it. No distortion of lower symmetry was looked for, except any that an order of spins or orbitals brings, so the crystal may be unstable against one.", "The hull is built from a list of measured and predicted phases of these elements, in the same method. Most of those were relaxed by a learned potential and then loosely by DFT, which in a few left the potential's cell as it was.", "A label such as O1 counts that element's sites, in the structure's order.", "The formation energy is relative to diamond Ge and O₂ molecules.", "The gap in r²SCAN is typically 20 to 30% too narrow, by our tests."], "structure": {"cell": {"a": 9.753, "c": 2.864}, "sites": [["Ge", "8h", 0.1493, 0.331, 0], ["O", "8h", 0.0422, 0.6617, 0], ["O", "8h", 0.2949, 0.6543, 0]], "relaxed_in": "r²SCAN", "before_relaxation": {"source": "a calculated one from the Open Quantum Materials Database", "space_group": "I4/m", "cell": {"a": 9.722, "c": 2.891}, "sites": [["Ge", "8h", 0.1494, 0.33, 0], ["O", "8h", 0.0427, 0.6621, 0], ["O", "8h", 0.2982, 0.6524, 0]]}}, "values": {"formation_energy_eV_per_atom": -1.751, "energy_above_hull_meV_per_atom": 67, "cohesive_energy_eV_per_atom": 4.94, "band_gap_eV": 3.8, "gap_is_direct": true, "least_direct_gap_eV": 3.8, "density_g_per_cm3": 5.1, "volume_Å3_per_atom": 11.35, "magnetic_order": "none", "dimensions_of_bonding": 3, "is_polar": false, "nearest_neighbours_Å": {"Ge–O": 1.87}, "neighbours": {"Ge": "6 O at 1.87 to 1.95 Å [GeO₆ octahedron, angles 81 to 99°]", "O1": "3 Ge (1 at 1.87 and 2 at 1.90 Å)", "O2": "3 Ge (2 at 1.89 and 1 at 1.95 Å)"}, "shortest_distances_of_other_pairs_Å": {"Ge–Ge": 2.86}, "lowest_mixture_of_other_formulas": [{"formula": "Ge7O16", "space_group": "P-43m", "share_of_atoms": 0.697, "formation_energy_eV_per_atom": -1.255, "structure_is_from": "the Materials Project"}, {"formula": "Ge2O3", "space_group": "R-3", "share_of_atoms": 0.303, "formation_energy_eV_per_atom": -1.557, "structure_is_from": "OQMD"}], "energy_above_that_mixture_meV_per_atom": -405}, "measured": ["Measured on GeO2 (rutile, P42/mnm): band gap 4.68 eV.", "Measured on GeO2 (rutile, P42/mnm): band gap 4.68 eV (10 K, optical absorption).", "Measured on GeO2 (rutile, P42/mnm): band gap 4.6 eV (single crystal, spectroscopic ellipsometry).", "Measured on GeO2 (phase not stated): cohesive energy 5.01 eV per atom (heats of formation).", "Measured on GeO2 (phase not stated): density 4.228 g/cm³ (298 K).", "Measured on GeO2 (rutile, P42/mnm): density 6.26 g/cm³ (X-ray).", "Measured on GeO2 (α, tetragonal, P42/mnm): density 6.239 g/cm³ (293 K).", "Measured on GeO2 (phase not stated): formation enthalpy -580 kJ/mol (298 K).", "Measured on GeO2 (phase not stated): formation enthalpy -2.004 eV/atom (298 K).", "Measured on GeO2 (phase not stated): formation enthalpy -538 kJ/mol, or -1.86 eV/atom (298 K).", "Measured on GeO2 (amorphous): optical gap 5.63 eV.", "Measured on GeO2 (P42/mnm): volume 9.26 Å³/atom (diffraction).", "Measured on GeO2 (P42/mnm): volume 9.23 Å³/atom (diffraction)."], "notes_on_the_results": {"notes": ["Through its 6 O, Ge shares edges with 4 Ge, and corners with 4 Ge (Ge–O–Ge 131°).", "The crystal lies 67 meV per atom above another structure of this formula, one from the Materials Project in space group P4_2/mnm. That structure has a formation energy of −1.818 eV per atom and 9.3 Å³ per atom, and is listed with 6 atoms in its primitive cell. On its own mesh of k-points, that structure's gap is 2.5 eV in r²SCAN.", "No moments survive from a start with parallel spins.", "The band gap is direct, at Γ."]}, "run_times": {"relaxation_and_ground_state": ["The learned potential PET-MAD, first guess at the structure, which DFT may not use (12 atoms): 13 s on 4 vCPUs (AMD EPYC).", "r²SCAN single point, 2 runs (12 atoms): 9 s (81 k-points, spin-polarised) and 10 s (324 k-points) on 4 vCPUs (AMD EPYC).", "r²SCAN relaxation (12 atoms, 81 k-points, 5 steps): 9 s on 4 vCPUs (AMD EPYC).", "r²SCAN single point with band energies, 2 runs (12 atoms, 81 k-points): 5 s (bands at 3 k-points) and 10 s (bands at 81 k-points) on 4 vCPUs (AMD EPYC).", "Together these used 3.7 vCPU-minutes."]}}